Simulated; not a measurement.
{"formula": "Zn4Si2O7(OH)2·H2O", "space_group": "Imm2", "property": "relaxed structure and ground state", "method": {"name": "r²SCAN", "program": "dft", "in_general": "The crystal is relaxed with density functional theory in a plane-wave PAW code, using r²SCAN, a meta-GGA functional, with spin. DFT starts from a learned potential's guess (PET-MAD or PET-OMat) where that lies near the starting structure, and from the starting structure too where the guess goes far. A few collinear magnetic orders are tried wherever a moment survives, and the relaxation keeps the starting symmetry unless such an order lowers it. All this is at 0 K, for perfectly ordered crystals, without zero-point energy, spin–orbit coupling, a Hubbard U or long-range dispersion forces."}, "notes": ["Its formula, as written here, counts as 2 formula units."], "values": {"volume_Å3_per_atom": 11.49, "density_g_per_cm3": 3.48, "formation_energy_eV_per_atom": -1.884, "cohesive_energy_eV_per_atom": 4.53, "band_gap_eV": 3.84, "least_direct_gap_eV": 4.04, "magnetic_order": "none"}, "structure": {"cell": {"a": 8.423, "b": 10.719, "c": 5.089}, "sites": [["Zn", "8e", 0.2029, 0.1623, 0], ["H", "4c", 0.3777, 0, 0.1736], ["H", "4c", 0.411, 0, 0.6482], ["Si", "4d", 0, 0.1465, 0.507], ["O", "2a", 0, 0, 0.5937], ["O", "2b", 0, 0.5, 0.027], ["O", "4c", 0.3041, 0, 0.0277], ["O", "4d", 0, 0.165, 0.1911], ["O", "8e", 0.1599, 0.2061, 0.6343]], "relaxed_in": "r²SCAN", "starting_structure": "a measured one from the Crystallography Open Database", "before_relaxation": {"space_group": "Imm2", "cell": {"a": 8.367, "b": 10.73, "c": 5.115}, "sites": [["Zn", "8e", 0.2047, 0.1613, 0], ["H", "4c", 0.374, 0, 0.1904], ["H", "4c", 0.4256, 0, 0.6432], ["Si", "4d", 0, 0.1465, 0.5076], ["O", "2a", 0, 0, 0.5912], ["O", "2b", 0, 0.5, 0.0195], ["O", "4c", 0.305, 0, 0.041], ["O", "4d", 0, 0.1669, 0.1938], ["O", "8e", 0.1602, 0.2055, 0.6362]]}}, "measured": ["Measured at an unlisted temperature: a = 8.367 Å, b = 10.730 Å and c = 5.115 Å (Zeitschrift für Kristallographie, 1977; COD 9008269). The relaxed volume is 0.1% larger. In the measured cell, the relaxed fractional coordinates put every atom but H within 0.06 Å of its measured place, and every H within 0.13 Å. A measured place of H is often rough, above all where it was found with X-rays, which hardly see H and put it too near the atom that it is bonded to."], "notes_on_the_results": {"notes": ["Relaxed Zn₄Si₂O₇(OH)₂·H₂O (its formula unit is taken as Zn₂H₂SiO₅): space group Imm2, 20 atoms in the primitive cell, 11.49 Å³ per atom, 3.48 g/cm³", "Neighbours: Zn has 4 O (1 at 1.94, 2 at 1.95 and 1 at 1.97 Å) [ZnO₄ tetrahedron]. H1 and H2 have 1 O at 0.97 Å, and face 1 O at 2.07 to 2.13 Å (O–H···O 154 to 170°). Si has 4 O (1 at 1.62 and 3 at 1.63 Å) [SiO₄ tetrahedron, angles 106 to 113°]. O1 has 2 Si at 1.63 Å (149° apart). O2 has 2 H at 0.97 Å (101° apart). O3 has 1 H at 0.97 Å and 2 Zn at 1.94 Å (Zn–O–Zn 127°). O4 and O5 have 1 Si at 1.62 to 1.63 Å and 2 Zn at 1.95 to 1.97 Å. The shortest Zn–Si distance is 3.04 Å, Si–Si 3.14 Å and Zn–Zn 3.26 Å.", "Formation energy: −1.884 eV per atom, from hcp Zn (space group P6_3/mmc), H₂ molecules, Si (space group Fd-3m) and O₂ molecules.", "Magnetism: no moments survive from a start with parallel spins.", "Band gap (r²SCAN): 3.84 eV, indirect, from a point near k = (0, 0.86, 0.4) to Γ. The least direct gap is 4.04 eV, at Γ. Here k is in the reciprocal axes of the conventional cell."]}, "run_times": {"this_calculation": ["r²SCAN single point (20 atoms, 45 k-points, spin-polarised): 45 s on 4 vCPUs (Intel Xeon).", "r²SCAN relaxation (20 atoms, 45 k-points, 8 steps): 1.9 min on 4 vCPUs (Intel Xeon).", "r²SCAN relaxation (20 atoms, 192 k-points, 2 steps): 13 s on 16 vCPUs (AMD EPYC).", "r²SCAN single point with band energies (20 atoms, 45 k-points, bands at 55 k-points): 19 s on 16 vCPUs (Intel Xeon).", "r²SCAN single point with band energies, 2 runs (20 atoms, 45 k-points): 14 s (bands at 15 k-points) and 15 s (bands at 24 k-points) on 4 vCPUs (AMD EPYC).", "Together these used 21 vCPU-minutes."]}}